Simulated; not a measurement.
{"formula": "Na3Eu(CO3)3", "space_group": "Ama2", "property": "band gap", "method": {"name": "HSE06, without phonons or spin–orbit coupling", "program": "dft", "known_error": "We have no test on trivalent europium, whose empty 4f level may set the gap, and in our tests on three chalcogenides of divalent europium, whose gaps start from 4f levels, HSE06 was 1 to 1.5 eV narrower than the measured gap."}, "notes": ["Whether the gap is direct is left open, since the calculated cell is nearly 2 copies of a smaller one, whose bands it folds together.", "HSE06 with spin–orbit coupling isn't set up here for magnets.", "Spin–orbit coupling, which is left out, splits a partly filled f shell, and may change this gap markedly.", "The remaining notes are on the crystal's structure and ground state.", "r²SCAN puts Eu's filled 4f levels too high, which narrows the gap of a compound of divalent Eu or closes it, and its volume can be 5% too small. It also binds trivalent Eu too weakly, by about 0.6 eV for each Eu atom beyond its usual error, in our test against measurement.", "r²SCAN can choose the wrong magnetic order, or give one to a crystal that really has none."], "caution": "The crystal's structure or ground state is in some doubt; see the notes after the results.", "values": {"band_gap_eV": 2.78, "gap_type": null, "least_direct_gap_eV": null, "band_gap_with_spin_orbit_eV": null}, "structure": {"cell": {"a": 9.941, "b": 11.006, "c": 7.144}, "sites": [["Na", "4a", 0, 0, 0], ["Na", "4b", 0.25, 0.0164, 0.3189], ["Na", "4b", 0.25, 0.2936, 0.4327], ["Eu", "4b", 0.25, 0.2266, 0.9293], ["C", "4b", 0.25, 0.0105, 0.703], ["C", "8c", 0.0011, 0.2976, 0.7582], ["O", "4b", 0.25, 0.0076, 0.8858], ["O", "4b", 0.25, 0.1146, 0.6231], ["O", "4b", 0.25, 0.4118, 0.1094], ["O", "8c", 0.0098, 0.1984, 0.8507], ["O", "8c", 0.1101, 0.3584, 0.7273], ["O", "8c", 0.1127, 0.1624, 0.2011]], "relaxed_in": "r²SCAN", "starting_structure": "a measured one from the Crystallography Open Database"}, "ground_state": {"method": "r²SCAN", "program": "dft", "energy_above_hull_meV_per_atom": 0, "band_gap_eV": 0.39, "magnetic_order": "ferromagnetic", "kind_of_order_is_decided_in_this_method": false}, "notes_on_the_results": {"notes": ["The remaining notes are on the crystal's structure and ground state.", "Its Eu has a moment of about 6 μB, which marks it as trivalent, or nearly so. The real trivalent ion has no moment in its ground state, since its orbital moment, which is left out here, cancels its spin. r²SCAN also puts its one empty majority-spin 4f level at or just above the Fermi level, which closes any real gap or makes it far too narrow.", "The magnetic order is undecided, since the lowest states are too close to rank with confidence.", "The gap depends on the order: in r²SCAN and on the same k-points, another state, with opposed spins and no net moment, has a gap that is 0.06 eV wider.", "A distortion to a lower symmetry shifts atoms by up to 0.04 Å, which is averaged out in the structure that is given."]}, "run_times": {"this_property": ["HSE06 single point with band energies (32 atoms, 24 k-points, bands at 2 k-points, spin-polarised): 2.7 min on 16 vCPUs (AMD EPYC)."]}}